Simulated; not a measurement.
{"formula": "CaMnF6", "space_group": "Fm-3m", "property": "relaxed structure and formation energy", "method": {"name": "r²SCAN+U (U = 1.7 eV on Mn)", "program": "dft", "known_error": "On oxides and halides with a U in our tests, it missed measured formation enthalpies by 0.03 eV per atom and volumes by 1% on average. Its competing phases and elements may have used any of our builds. Put on one zero, their energies agreed within 0.13 meV per atom in nine of ten, but about one magnetic run in fifty ended in another state."}, "notes": ["A learned potential took the relaxation's first steps, and DFT finished it. No distortion of lower symmetry was looked for, except any that an order of spins or orbitals brings, so the crystal may be unstable against one.", "The hull is built from a list of measured and predicted phases of these elements, in the same method. Most of those were relaxed by a learned potential and then loosely by DFT, which in a few left the potential's cell as it was.", "The energies of the metals with a U, and of O₂, F₂ and Cl₂, each have a shift that is fitted to measured formation enthalpies.", "In our tests on fluorides of Cr and Co, the method favoured the metal's higher valence by about 0.2 eV per metal atom, which bears on the energy above the hull.", "The formation energy is relative to fcc Ca, Mn's fitted energy and F₂'s fitted energy.", "Its gap is called direct or indirect in the zone of the magnetic cell, which is twice as large as the crystal's primitive cell and folds its bands.", "In our tests on five chlorides and bromides, the gap in r²SCAN with a U was up to 1.5 eV too narrow. We have tested no fluoride, whose gap may be several eV too narrow.", "r²SCAN+U can choose the wrong magnetic order, or give one to a crystal that really has none."], "values": {"formation_energy_eV_per_atom": -3.202, "energy_above_hull_meV_per_atom": 12, "band_gap_eV": 3.86, "gap_is_direct": true, "least_direct_gap_eV": 3.86, "density_g_per_cm3": 2.62, "volume_Å3_per_atom": 16.59, "magnetic_order": "antiferromagnetic", "kind_of_order_is_decided_in_this_method": true, "net_moment_μB_per_formula_unit": 0.0, "dimensions_of_bonding": 3, "is_polar": false, "nearest_neighbours_Å": {"Mn–F": 1.81, "Ca–F": 2.24}, "neighbours": {"Ca": "6 F at 2.24 Å [CaF₆ octahedron]", "Mn": "6 F at 1.81 Å [MnF₆ octahedron]", "F": "1 Mn at 1.81 Å and 1 Ca at 2.24 Å"}, "lowest_mixture_of_other_formulas": [{"formula": "CaMn2F10", "space_group": "Pban", "share_of_atoms": 0.812, "formation_energy_eV_per_atom": -2.925, "structure_is_by_analogy": true}, {"formula": "CaF2", "space_group": "Fm-3m", "share_of_atoms": 0.188, "formation_energy_eV_per_atom": -4.259, "structure_is_from": "the Materials Project"}], "energy_above_that_mixture_meV_per_atom": -27}, "measured": ["Measured on CaMnF6 (LiSbF6 type, R-3): density 3.07 g/cm³ (powder, X-ray density)."], "structure": {"cell": {"a": 8.097}, "sites": [["Ca", "4a", 0, 0, 0], ["Mn", "4b", 0.5, 0.5, 0.5], ["F", "24e", 0.277, 0, 0]], "relaxed_in": "r²SCAN+U (U = 1.7 eV on Mn)", "before_relaxation": {"source": "a calculated one from the Alexandria database", "space_group": "Fm-3m", "cell": {"a": 8.205}, "sites": [["Ca", "4a", 0, 0, 0], ["Mn", "4b", 0.5, 0.5, 0.5], ["F", "24e", 0.2757, 0, 0]]}}, "notes_on_the_results": {"notes": ["The lowest orders that were compared lie within 1 meV per magnetic atom of each other, so in this method the crystal would order only below about 10 K, if at all, unless other pairs of spins couple more strongly.", "Through its 6 F, Ca shares corners with 6 Mn. Through its 6 F, Mn shares corners with 6 Ca.", "The crystal lies 12 meV per atom above another structure of this formula, one from the Materials Project in space group R-3. That structure has a formation energy of −3.214 eV per atom and 13.9 Å³ per atom, and is listed with 8 atoms in its primitive cell. On its own mesh of k-points, that structure's gap is 3.9 eV in r²SCAN+U (a full calculation may find another magnetic order, and a gap that differs by about 1 eV).", "Occupations of the d shells' natural orbitals, out of 1 for each spin, with U = 1.7 eV on Mn: Mn, majority 0.99 × 3, 0.39 × 2 and minority 0.29 × 2, 0.13 × 3."]}, "run_times": {"relaxation_and_ground_state": ["The learned potential PET-OMat, first guess at the structure, which DFT may not use (8 atoms): 7 s on 4 vCPUs (AMD EPYC).", "r²SCAN+U single point, 6 runs (spin-polarised): from 6 s (8 atoms, 4×4×4 k-mesh, light settings) to 11 s (16 atoms, 32 k-points, light settings) on 4 vCPUs (Intel Xeon), summing to 53 s.", "r²SCAN+U single point (16 atoms, 216 k-points, spin-polarised): 18 s on 16 vCPUs (Intel Xeon).", "r²SCAN+U relaxation (8 atoms, 4×4×4 k-mesh, spin-polarised, 5 steps): 9 s on 4 vCPUs (Intel Xeon).", "r²SCAN+U single point (8 atoms, 4×4×4 k-mesh, light settings): 7 s on 4 vCPUs (Intel Xeon).", "r²SCAN+U single point with band energies, 3 runs (16 atoms, 216 k-points, spin-polarised): from 13 s (bands at 18 k-points) to 32 s (bands at 64 k-points) on 16 vCPUs (Intel Xeon), summing to 67 s.", "Together these used 28 vCPU-minutes."]}}